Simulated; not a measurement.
{"formula": "BaS2O7", "space_group": "P-1", "property": "point defect", "of": {"defect": "Cr on Ba's site", "site_is_one_of": [["Ba", "1a", 0, 0, 0], ["Ba", "1h", 0.5, 0.5, 0.5]]}, "method": {"name": "r²SCAN supercell at one k-point, searched from several starting structures in PBEsol, corrected for its size, and set against HSE06's band edges", "program": "VASP 6.6.1, with our DFT code for the band edges and the permittivity, and pydefect 0.10.1 for the correction", "known_error": "Twenty-nine levels of Ti to Cu, nearly all in tetrahedral semiconductors, were 0.2 eV from measured ones on average, but both in gaps of over 3.5 eV were 0.8 too high; formation energies were 0.5 eV off for Schottky and Frenkel pairs, nearly all in halides, and a like calculation of neutral oxygen vacancies was 0.8 eV off."}, "notes": ["Charges from +4 to +2 were calculated, in a supercell of 60 atoms whose images lie 10.8 Å apart. There, at one mean-value k-point, away from Γ, VASP relaxed ten defect structures with PBEsol, and then, with r²SCAN, the best at each charge that the defect held. A relaxation stops, often at its first step in the second functional, once it is predicted to gain under 4 meV more in the first or 8 meV in the second, and that gain is counted. One that runs out of steps may have up to 50 meV left. The size correction (after Kumagai and Oba) uses a static permittivity of 4.4 to 7.7 by axis.", "The remaining notes are on the crystal's structure and ground state.", "The gap in r²SCAN is typically 20 to 30% too narrow, by our tests."], "caution": "Some of these results are doubtful; see the notes after them.", "values": {"stable_charges": null, "transition_levels": null, "formation_energy_with_fermi_level_at_valence_band_top_eV": null, "formation_energy_with_fermi_level_in_mid_gap_eV": null}, "structure": {"cell": {"a": 5.202, "b": 8.038, "c": 10.257, "alpha": 99.65, "beta": 103.44, "gamma": 108.95}, "sites": [["Ba", "1a", 0, 0, 0], ["Ba", "1h", 0.5, 0.5, 0.5], ["S", "2i", -0.007, 0.6942, 0.2783], ["S", "2i", 0.1703, 0.6917, 0.7803], ["O", "2i", 0.0018, 0.8039, 0.18], ["O", "2i", 0.195, 0.2939, 0.6408], ["O", "2i", -0.1075, 0.7036, 0.7744], ["O", "2i", 0.1736, 0.5161, 0.8345], ["O", "2i", 0.2658, 0.6976, 0.3536], ["O", "2i", 0.2116, 0.6646, 0.6448], ["O", "2i", 0.3993, 0.8399, 0.8903]], "relaxed_in": "r²SCAN", "starting_structure": "a guess, made by putting other elements into another crystal's structure, and relaxing or resizing it with learned potentials"}, "ground_state": {"method": "r²SCAN", "program": "our DFT code", "energy_above_hull_meV_per_atom": 14, "magnetic_order": "none"}, "notes_on_the_results": {"notes": ["The band edges are HSE06's, by our DFT code, 7.0 eV apart. Aligned by the mean electrostatic potential, HSE06's valence-band top lies 0.87 eV below r²SCAN's, and its conduction-band bottom 0.26 eV above r²SCAN's, whose gap is 5.89 eV with the supercell's settings. Unless it is said below, a deep level stays put while those edges move, so its depth changes by that edge's shift.", "The defect's levels aren't settled, since at a charge of +4 a run didn't finish or didn't settle, and at a charge of +2 the whole cell rearranged. Started from the same rearrangement, the perfect supercell gains nothing that matters in PBEsol, so the rearrangement is the defect's own, and reaches too far for this cell.", "These further numbers aren't settled. A state at a charge of +2 isn't counted, since the whole cell rearranged. r²SCAN has only that state, and so no level. The formation energy in mid-gap is then 5.70 eV, under the conditions of growth that favour the defect most.", "The remaining notes are on the crystal's structure and ground state.", "The crystal's relaxation moved far from the starting structure."]}, "run_times": {"this_property": ["Our DFT code, r²SCAN single point (20 atoms, 30 k-points): 9 s on 4 vCPUs (AMD EPYC).", "Our DFT code, HSE06 single point with band energies (20 atoms, 18 k-points, bands at 3 k-points): 2.8 min on 16 vCPUs (Intel Xeon).", "Our DFT code, r²SCAN single point with band energies (20 atoms, 64 k-points, bands at 4 k-points): 19 s on 16 vCPUs (Intel Xeon).", "Our DFT code, r²SCAN DFPT Γ-point phonons, permittivity and Born charges with their ground state (20 atoms, 30 k-points, further k-points of its own for the field's response): 65 s on 16 vCPUs (AMD EPYC).", "pydefect, finite-size charge corrections, 2 runs: 2 s each on 4 vCPUs (AMD EPYC).", "Its runs, timed or not, include those on the perfect crystal, and any on an element, but not those behind its hull of competing phases."]}}